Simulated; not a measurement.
{"formula": "ThNbN3", "space_group": "Cmcm", "property": "band gap under pressure", "method": {"name": "r²SCAN, from cells of slightly less and more volume with the shape and atoms relaxed, at 0 K", "program": "dft", "known_error": "In our tests of r²SCAN on nine mostly stiff crystals without moments, the gap's dE/d ln V was on average 1.0 eV from the measured one and its dE/dP 7 meV per GPa, though a soft crystal's error per GPa can be many times that."}, "notes": ["The slopes leave out spin–orbit coupling, which can change them.", "The remaining notes are on the crystal's structure and ground state.", "The gap in r²SCAN is typically 20 to 30% too narrow, by our tests."], "caution": "The crystal's structure or ground state is in some doubt; see the notes after the results.", "values": {"gap_slope_with_pressure_meV_per_GPa": -8.0, "gap_slope_with_log_volume_eV": 1.36, "least_direct_gap_slope_with_log_volume_eV": 1.4, "hydrostatic_bulk_modulus_GPa": 170}, "structure": {"cell": {"a": 3.666, "b": 13.453, "c": 6.075}, "sites": [["Th", "4c", 0, 0.1758, 0.25], ["Nb", "4c", 0, 0.4302, 0.25], ["N", "4c", 0, 0.9927, 0.25], ["N", "8f", 0, 0.3367, 0.0136]], "relaxed_in": "r²SCAN", "starting_structure": "a calculated one from the Open Quantum Materials Database"}, "ground_state": {"method": "r²SCAN", "program": "dft", "energy_above_hull_meV_per_atom": 48, "band_gap_eV": 1.36, "band_gap_with_spin_orbit_eV": 1.38, "magnetic_order": "none"}, "notes_on_the_results": {"notes": ["With 2% less and more volume (steps of 0.02 in ln V), and the shape and atoms relaxed, the pressure changes by +3.55 and −3.26 GPa, which is a bulk modulus of 170 GPa. Each 1% of volume changes a by 0.13%, b by 0.47% and c by 0.39%.", "The r²SCAN gap changes by −27 meV when squeezed and by +27 meV when stretched, so dE/d ln V is 1.36 eV and dE/dP is −8.0 meV per GPa.", "The least direct gap changes by −28 meV when squeezed and by +28 meV when stretched, so its dE/d ln V is 1.40 eV and its dE/dP is −8.2 meV per GPa.", "The remaining notes are on the crystal's structure and ground state.", "The crystal lies 48 meV per atom above another structure of this formula, one built by analogy with a form of ThTaN₃, in space group Pmn2_1."]}, "run_times": {"this_property": ["r²SCAN relaxation in a fixed cell, 8 runs (10 atoms, 240 k-points): from 6 s (4 steps) to 17 s (6 steps) on 16 vCPUs, summing to 1.7 min.", "r²SCAN single point with band energies, 3 runs (10 atoms, 60 k-points, bands at 49 k-points): 9 to 18 s each on 4 vCPUs (Intel Xeon), summing to 45 s.", "Together these used 30 vCPU-minutes."]}}